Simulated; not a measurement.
{"formula": "MgRuB4", "space_group": "Pbam", "property": "optical response and colour of a metal", "method": {"name": "r²SCAN", "program": "dft", "known_error": "In our tests on 21 metals, its reflectance near 633 nm missed the measured one by 4 percentage points in the median, but by 19 to 28 in copper, TiN and AuAl₂, and in an earlier test by 38 in VN."}, "notes": ["The spectrum is that of independent particles, without local fields or spin–orbit coupling. The free electrons' damping isn't calculated, but taken as 0.1 eV. The transitions between bands are smeared by 0.1 eV, and their lifetimes, which would smooth peaks and dips, are left out.", "A reflectance is a flat surface's at normal incidence, and the colour is that of its mirror reflection in daylight. They and ε are means over polarisations. The film is free-standing and has that mean ε, and the sunlight is AM1.5G. The sphere is far smaller than the wavelength, and a value for a range is a mean over photon energy.", "The lowest plasmon is taken as the first energy at which ε₁ rises through zero with an ε₂ under 2, or under 5 if that zero is sharp. The strongest peak of energy loss can lie far higher. Over 8 eV ε₁ often grazes zero, so the plasmon can be many eV wide, and another zero could have counted. Its energy hasn't been tested against measurement."], "values": {"unscreened_plasma_energy_of_free_electrons_eV": 3.22, "least_unscreened_plasma_energy_over_polarisations_eV": 2.02, "polarisation_of_plasmon_and_onset": "along c", "lowest_plasmon_eV": 21.57, "interband_onset_eV": null, "reflectance_percent": {"450 nm": 39, "550 nm": 45, "633 nm": 44, "650 nm": 44}, "permittivity_at_633_nm": {"ε1": 7.8, "ε2": 16}, "interband_ε2": {"0.5 eV": 11, "0.75 eV": 16, "1 eV": 12, "1.25 eV": 16, "1.5 eV": 17, "2 eV": 15, "3 eV": 11, "5 eV": 11}, "colour_CIELAB": {"L*": 72, "a*": -2, "b*": 6, "C*": 7}, "sunlight_absorbed_by_an_opaque_piece_percent": 55, "daylight_through_a_10_nm_film_percent": 29, "width_of_hyperbolic_range_eV": 0.0, "absorption_of_a_small_sphere_in_water_um2_per_um3": {"400 to 700 nm": 14, "700 to 1350 nm": 5.3}, "mean_interband_ε2_from_800_to_2500_nm": 15}, "structure": {"cell": {"a": 5.847, "b": 11.209, "c": 3.424}, "sites": [["Mg", "4g", 0.1272, 0.1503, 0], ["Ru", "4g", 0.1403, 0.4109, 0], ["B", "4h", 0.0187, 0.6958, 0.5], ["B", "4h", 0.1148, 0.5501, 0.5], ["B", "4h", 0.1326, 0.9712, 0.5], ["B", "4h", 0.2052, 0.8141, 0.5]], "relaxed_in": "r²SCAN", "starting_structure": "a calculated one from the Open Quantum Materials Database"}, "ground_state": {"method": "r²SCAN", "program": "dft", "energy_above_hull_meV_per_atom": 38, "magnetic_order": "none"}, "notes_on_the_results": {"notes": ["The free electrons' plasma energy is 3.22 eV (2.7 along a, 2.0 along b and 4.4 along c). The plasmon is given for light polarised along c, where the crystal conducts best. That polarisation's ε₁ first rises through zero at 0.91 eV, but with an ε₂ of 5.5 that is too damped to count as a plasmon. The lowest zero that is sharp, or has little loss, is the plasmon at 21.57 eV.", "Up to 8 eV, the mean ε₂ of the transitions between bands has local peaks of 16 at 0.7 eV, 17 at 1.5 eV and 13 at 4.5 eV. For light polarised along c, the ε₂ of the transitions between bands is already over 1 at 0.3 eV, the lowest energy that is looked at, so no onset is given. A clear window, in which it stays under 1 just above the plasmon, is looked for only where the plasmon lies under 5 eV.", "At 633 nm, by axis, ε is 8.6 + 12i along a, 8.9 + 15i along b and 6.0 + 20i along c. Depending on the polarisation, it reflects 39% along a, 44% along b and 50% along c, a contrast of 10 points by the unrounded values.", "Between 0.5 and 5 eV, a small sphere of it in water absorbs with its most prominent peak at 0.87 eV, where its cross-section for each volume is 7.5 μm² per μm³ and ε is −3.1 + 5.7i for the polarisation that absorbs most. By 5 eV that cross-section has risen further, to 40. The sphere's plasmon needs ε₁ near −3.5 and a small ε₂.", "From 4.52 eV to 8 eV, the highest that is looked at, ε₁ is negative for one polarisation and positive for another, and that is the widest of several such stretches. But to count as hyperbolic it has to be larger in size than ε₂ in both, and no such range is 0.05 eV wide. Within that stretch it comes nearest at 4.80 eV, where ε is 4.2 + 9.5i along a, 3.8 + 9.2i along b and −5.2 + 15i along c."]}, "run_times": {"this_property": ["r²SCAN single point with independent-particle optics (24 atoms, 270 k-points, 135-point k-mesh for the optics, 176 bands, k·p interpolation between the k-points): 38 s on 16 vCPUs (AMD EPYC)."]}}